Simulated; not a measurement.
{"formula": "Tb2Fe3Si5", "space_group": "P4/mnc", "property": "magnetic ground state among collinear orders", "method": {"name": "r²SCAN", "program": "our DFT code", "known_error": "On metals of V to Ni other than oxides and halides in our tests, it told rightly whether a magnet has a net moment or is an antiferromagnet in 82 of 96, made strong magnets' net moments 14% too large on average, and gave moments to 13 of 22 that have no magnetic order. Its competing phases and elements may have used any of our builds. Put on one zero, their energies agreed within 0.13 meV per atom in nine of ten, but about one magnetic run in fifty ended in another state."}, "notes": ["The moments are spins alone, and a site's is that within a sphere whose radius is about 0.4 of its atom's shortest bond.", "A label such as Fe1 counts that element's sites, in the structure's order.", "Tb is calculated as trivalent, with its 4f electrons held in the core, so their moment and levels are left out. Its PAW file is pslibrary's, regenerated with an added f projector that was set by agreement with VASP.", "r²SCAN puts the magnetic metals Cr, Fe and Co too low in energy beside many of their compounds, so one that has been made can seem unstable, most of all where that element is among its competing phases.", "Plain r²SCAN's moments in the antiferromagnetic metals that we tested were about right where the measured ones are large, but 1 to 2 μB too high where those are about 2 μB or less. Plain r²SCAN also gives moments, small or large, to many metals that have no magnetic order."], "caution": "Some of these results are doubtful; see the notes after them.", "values": {"magnetic_order_without_4f_moments": "antiferromagnetic", "kind_of_order_is_decided_in_this_method": true, "net_moment_without_4f_moments_μB_per_formula_unit": 0.0, "site_moments_without_4f_moments_μB": {"Fe1": [0.35, -0.35, 0.21, -0.21], "Fe2": [0.93, -0.93, 0.86, -0.86]}, "list_of_orders": [{"order": "the ground state's order (spins opposed in none of the Fe1–Fe1 pairs at 2.76 Å, half of the Fe2–Fe2 pairs at 2.79 Å, half of the Fe1–Fe2 pairs at 4.10 Å and half of the Fe1–Fe1 pairs at 7.29 Å)", "energy_meV_per_magnetic_atom": -13.1}, {"order": "spins opposed in all of the Fe1–Fe1 pairs at 2.76 Å, half of the Fe2–Fe2 pairs at 2.79 Å, half of the Fe1–Fe2 pairs at 4.10 Å and none of the Fe1–Fe1 pairs at 7.29 Å", "energy_meV_per_magnetic_atom": -9.9}, {"order": "spins opposed in all of the Fe1–Fe1 pairs at 2.76 Å, all of the Fe2–Fe2 pairs at 2.79 Å, half of the Fe1–Fe2 pairs at 4.10 Å and none of the Fe1–Fe1 pairs at 7.29 Å", "energy_meV_per_magnetic_atom": -9.3}, {"order": "parallel spins on Fe2 with Fe1 opposed", "energy_meV_per_magnetic_atom": 0}]}, "structure": {"cell": {"a": 10.313, "c": 5.511}, "sites": [["Tb", "8h", 0.0686, 0.2369, 0], ["Fe", "4d", 0, 0.5, 0.25], ["Fe", "8h", 0.3539, 0.624, 0], ["Si", "4e", 0, 0, 0.2764], ["Si", "8g", 0.1778, 0.6778, 0.25], ["Si", "8h", 0.1784, 0.4804, 0]], "relaxed_in": "r²SCAN", "starting_structure": "a calculated one from the Materials Project"}, "ground_state": {"method": "r²SCAN", "program": "our DFT code", "energy_above_hull_meV_per_atom": 6}, "notes_on_the_results": {"notes": ["By their coarse meshes of k-points, the list's energies can be several meV off.", "Spins are opposed in half of the Fe2–Fe2 pairs at 2.79 Å and in all at 3.95 Å.", "This is the lowest state found from 53 collinear starts. The list's distances and energies, per magnetic atom, are from rougher runs with fewer k-points, on the structure relaxed from parallel spins. With the full k-points, and relaxed only where that promised a gain, this state lies 12.4 meV per magnetic atom below the state that parallel spins led to. Relaxing this order promised next to no gain, so its structure is the one to which the parallel start relaxed. The list leaves out further states, from −8.9 up. The atoms that count as magnetic here are 2/3 of the Fe."]}}